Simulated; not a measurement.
{"formula": "Li4Ca(BO3)2", "space_group": "Pnnm", "property": "Seebeck coefficient against doping and temperature", "of": {"carriers": "electrons"}, "method": {"name": "Boltzmann equation at a constant relaxation time, on HSE06's bands with spin–orbit coupling, as our own script fitted them to its levels and r²SCAN's", "program": "The DFT code and BoltzTraP2 26.3.1", "known_error": "In our only tests with gaps over 1 eV in r²SCAN, on three oxides and TiCoSb, whose gaps reach 2.2 eV, it fell short of all 14 measured coefficients, typically by a third. Our checks add no k-points between the lines that a note describes, so a value can occasionally be off by several times what they show, above all where many bands cross near an edge, as in a supercell."}, "notes": ["Each mass is that of one parabolic band with as many electrons and the same conductivity or Seebeck coefficient.", "The values without an axis are for grains of all orientations side by side.", "While one sign of carrier conducts, the coefficient depends on how the relaxation time changes with energy, and not on its length. The second set of values has scattering in proportion to the density of states, which in doped crystals missed measurements by more, nearly always falling short, and sometimes had the wrong sign.", "The highest power factor is sought among the dopings of 10¹⁷ to 10²¹ per cm³ that give the coefficient the carriers' own sign, and leave the Fermi level within 0.5 eV of the gap.", "Doping only moves the Fermi level in the static crystal's bands, which is crude at 10²¹ per cm³. Phonon drag and polarons are left out, and whether the crystal can be so doped or so heated isn't calculated.", "The remaining notes are on the crystal's structure and ground state.", "The gap in r²SCAN is typically 20 to 30% too narrow, by our tests."], "values": {"net_doping_per_cm3": [1e+18, 1e+19, 1e+20, 1e+21], "seebeck_coefficient_microvolt_per_K": {"300 K": [-437, -244, -87, -22], "600 K": [-528, -332, -151, -42], "900 K": [-582, -385, -197, -61]}, "seebeck_coefficient_with_scattering_by_density_of_states_microvolt_per_K": {"300 K": [-391, -201, -58, -10], "600 K": [-479, -284, -110, -17], "900 K": [-531, -334, -150, -25]}, "seebeck_coefficient_by_axis_microvolt_per_K": {"a": {"300 K": [-436, -243, -86, -23], "600 K": [-526, -330, -149, -40], "900 K": [-581, -384, -196, -56]}, "b": {"300 K": [-436, -243, -86, -19], "600 K": [-526, -330, -149, -39], "900 K": [-579, -382, -193, -55]}, "c": {"300 K": [-438, -245, -88, -22], "600 K": [-530, -333, -153, -44], "900 K": [-585, -388, -200, -66]}}, "conductivity_over_relaxation_time_1e18_per_ohm_m_s": {"300 K": [0.045, 0.45, 4.3, 37], "600 K": [0.043, 0.43, 4.2, 36], "900 K": [0.042, 0.42, 4.1, 35]}, "conductivity_over_relaxation_time_by_axis_1e18_per_ohm_m_s": {"a": {"300 K": [0.036, 0.35, 3.4, 30], "600 K": [0.034, 0.34, 3.3, 29], "900 K": [0.033, 0.33, 3.2, 27]}, "b": {"300 K": [0.034, 0.34, 3.3, 25], "600 K": [0.033, 0.33, 3.2, 25], "900 K": [0.031, 0.31, 3.0, 24]}, "c": {"300 K": [0.064, 0.64, 6.3, 56], "600 K": [0.063, 0.63, 6.2, 55], "900 K": [0.062, 0.62, 6.1, 55]}}, "fermi_level_above_the_conduction_band_bottom_eV": {"300 K": [-0.06, 0.0, 0.12, 0.5], "600 K": [-0.19, -0.06, 0.1, 0.49], "900 K": [-0.33, -0.15, 0.06, 0.48]}, "conductivity_mass_in_electron_masses": {"300 K": [0.63, 0.63, 0.65, 0.76], "600 K": [0.65, 0.65, 0.67, 0.78], "900 K": [0.67, 0.67, 0.69, 0.8]}, "seebeck_mass_in_electron_masses": {"300 K": [0.64, 0.65, 0.66, 0.72], "600 K": [0.65, 0.65, 0.66, 0.7], "900 K": [0.66, 0.67, 0.67, 0.69]}, "highest_power_factor_over_relaxation_time_1e10_W_per_m_K2_s": {"300 K": 3.5, "600 K": 9.7, "900 K": 18}, "doping_at_that_power_factor_per_cm3": {"300 K": 5e+19, "600 K": 1e+20, "900 K": 3e+20}, "seebeck_coefficient_at_that_power_factor_microvolt_per_K": {"300 K": -130, "600 K": -131, "900 K": -133}, "gap_of_these_bands_eV": 6.68}, "structure": {"cell": {"a": 8.055, "b": 9.211, "c": 3.464}, "sites": [["Li", "4g", 0.169, 0.4523, 0], ["Li", "4g", 0.4854, 0.8019, 0], ["Ca", "2a", 0, 0, 0], ["B", "4g", 0.2274, 0.7098, 0], ["O", "4g", 0.0711, 0.6499, 0], ["O", "4g", 0.2526, 0.8584, 0], ["O", "4g", 0.3647, 0.6188, 0]], "relaxed_in": "r²SCAN", "starting_structure": "a calculated one from the Materials Project"}, "ground_state": {"method": "r²SCAN", "program": "dft", "energy_above_hull_meV_per_atom": 0, "magnetic_order": "none"}, "notes_on_the_results": {"notes": ["The bands are r²SCAN's, corrected by a fit to HSE06's own levels at 39 k-points. Near the edges the fit misses a point that is left out of it by about 2 meV, on average.", "The bands have a gap of 6.68 eV, against a gap of 5.52 eV in r²SCAN with spin–orbit coupling.", "Within 0.3 eV of their bottom, the conduction bands have minima at Γ (one valley).", "The sums count the calculated bands' states within 1.2 eV of the band edges, with BoltzTraP2's limit on the Fermi function's argument (fd._FD_XMAX) set to 60. For the second set, our script finds the mean squared velocity at each energy in bins of 0.005 meV, on up to eight randomly shifted k-meshes.", "BoltzTraP2 interpolated the bands from 484 k-points that symmetry leaves distinct, and misses further points near the edges by about 1 meV. The crystal's lattice planes lie up to 9.2 Å apart, so each k-point near a band edge was put on a line of 12 across the zone, at right angles to those planes. As a check, the sums were repeated with lines of half as many, and with a Fourier series that is smoother from one line to the next, each time with other random shifts. That changes the given tables of Seebeck coefficients and conductivities by 5% or less, with a coefficient's size taken as at least 86 μV/K and at most 500."]}, "run_times": {"this_property": ["r²SCAN+SOC single point with band energies, 6 runs (26 atoms, 40 k-points): from 10 s (bands at 8 k-points) to 66 s (bands at 65 k-points) on 16 vCPUs, summing to 2.8 min.", "Gaussian-process model of a hybrid's correction to the bands, 3 runs: 2 s each on 4 vCPUs (AMD EPYC), summing to 6 s.", "HSE06+SOC single point with band energies, 2 runs (26 atoms, 12 k-points, light settings): 1.8 min (bands at 13 k-points) and 2.4 min (bands at 18 k-points) on 16 vCPUs (Intel Xeon).", "r²SCAN+SOC single point with band energies, 3 runs (26 atoms, 40 k-points, bands at 102 k-points): 55 s to 3.5 min each on 16 vCPUs (Intel Xeon), summing to 5.6 min.", "BoltzTraP2, band interpolation and Boltzmann transport, 3 runs (26 atoms, 18 bands): from 33 s (484 irreducible k-points) to 37 s (295 irreducible k-points) on 4 vCPUs (AMD EPYC), summing to 1.8 min.", "BoltzTraP2, band interpolation and search for valleys (26 atoms, 18 bands, 184 irreducible k-points): 3 s on 4 vCPUs (AMD EPYC).", "Together these used 3.5 vCPU-hours."]}}